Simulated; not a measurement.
{"fragment": "Br2", "formula": "Br2", "face": "HfN(100)", "about": "Part of a network of reactions for the thermal atomic layer deposition of HfN on itself. The slab was cut from the crystal at rev-vdW-DF2's lattice (a = 4.529 Å), and is 6.9 Å thick, with its lowest 50% of atoms held and Hf and N outermost. In rev-vdW-DF2 it had the lowest surface energy of 6 endings with the film's own formula, of 6 low-index faces that aren't polar, each in its smallest cell. In rev-vdW-DF2's tests of this slab with Cl, CO and an adatom, a finer k-mesh than the energies' moved an energy of adsorption by up to 0.02 eV (1.1%), a wider cell (where the site was the same) by 0.01 eV (0.6%), and more held layers by 0.07 eV (3.0%), where the percentages are of those energies' mean size. Its low work function can bring the program's warning of density in the vacuum, but 7.5 Å more vacuum moved the energies of NH₃, NH₂ and Br by at most 0.001 eV (0.1% of their binding). Vibrations are taken on a rigid slab, so by the reduced mass the stretch of a bond to one of its N, other than H's, can be a quarter or more too low.", "method": "Plane-wave PAW DFT. rev-vdW-DF2 made the structures and vibrations, from starts that learned potentials proposed, and r²SCAN+rVV10, optB88-vdW and RPBE are single points on those structures. optB88-vdW is close kin to rev-vdW-DF2, so their agreement shows little, and RPBE has no dispersion, so it binds large fragments too weakly. A star marks what is adsorbed. Each fragment is alone in its cell on a clean face, where a film that grows is crowded and rough. Energies are electronic, with no zero-point energy unless they say so. The slab is Hf40N40, with its lowest 40 atoms held, in a cell of 1.03 nm² by 22.5 Å, with a dipole correction. Its k-mesh is 2×2 shifted for structures and 3×3 for energies, which are extrapolated from a Gaussian smearing of 0.2 eV. Each energy had a search for lower electronic states. rev-vdW-DF2's also tested for a magnet, and the other methods have spin only where it found one. Free molecules and solids were relaxed in rev-vdW-DF2 too, in cells and meshes of their own, and each method has one cutoff for them and the slab. Atoms count as bonded within 1.22 times the sum of their covalent radii plus 0.1 Å, and hollows of different stacking aren't told apart. Wavenumbers are with the slab held still, so by the reduced mass the stretch of a bond to one of its atoms is too low, by up to about half where that atom is much the lighter.", "search": "The learned potential PET-MAD relaxed 40 starts, which were made by docking it at random sites. Another learned potential relaxed 48 more starts. DFT relaxed 2 of the proposed structures.", "known_errors": ["Against 9 binding energies of H, O and small molecules on Ru, Rh and Ir, derived from measurements, the mean absolute error was 0.33 eV (29% of the mean size) in rev-vdW-DF2, 0.49 (43%) in r²SCAN+rVV10, 0.33 (29%) in optB88-vdW and 0.29 (25%) in RPBE. In rev-vdW-DF2, all of them were too strong. RPBE's error is mostly that of NH₃ and two alkanes, which it binds too weakly or not at all. In rev-vdW-DF2, 7 differences between them of over 0.2 eV (0.61 on average) were 25% off, and 100% had the right sign. So rev-vdW-DF2 missed our pass mark (0.2 eV and 25%, with differences under 50% off and 85% right in sign). Trends between faces are barely tested. No measured case had a halogen, a precursor or a large ligand, or was on Mo or a compound.", "A random 75 early fragments were searched again, about three times as hard and from another seed. In rev-vdW-DF2 that found a state over 0.1 eV lower (3% of a mean formation energy) in 6 of them, by at most 0.8 eV. The larger ones among them had had about 50 to 65 starts on PET-MAD, where later ones have 112."], "first_starts_that_became_something_else_on_PET-MAD": {"2 Br*": 40}, "outcome": "No minimum was found in which it stays whole. In rev-vdW-DF2 the lowest of its starts relaxed to 2 Br*.", "run_times": ["a search for a fragment's poses with the learned potential PET-MAD (82 atoms): 99 s on 16 vCPUs (AMD EPYC).", "relaxations with a learned potential, and not DFT (82 atoms): 8 s on one shared H100.", "rev-vdW-DF2 relaxation of a slab, 3 runs (80 to 82 atoms): 41 to 125 s each on 16 vCPUs (AMD EPYC, Intel Xeon).", "rev-vdW-DF2 single point on a slab, with a search for lower electronic states, 2 runs (80 atoms): 29 to 457 s each on 16 vCPUs (AMD EPYC).", "r²SCAN+rVV10 single point on a slab, with a search for lower electronic states (80 atoms): 399 s on 16 vCPUs (Intel Xeon).", "optB88-vdW single point on a slab, with a search for lower electronic states (80 atoms): 164 s on 16 vCPUs (Intel Xeon).", "RPBE single point on a slab, with a search for lower electronic states (80 atoms): 51 s on 16 vCPUs (AMD EPYC)."]}